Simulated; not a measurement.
{"formula": "V4Zn5", "space_group": "I4/mmm", "property": "barrier to an atom's migration", "of": {"atom": "Zn", "mechanism": "vacancy", "path": "the easiest"}, "method": {"name": "r²SCAN in a supercell, on paths from nudged elastic bands in the learned potential PET-OMat", "program": "The DFT code, with UPET 0.3.1 and ASE 3.30 for the paths", "known_error": "For vacancies in eight pure metals in our tests, plain r²SCAN missed measured barriers by 0.12 eV on average."}, "notes": ["The barrier is the least energy, above the lowest form of one isolated vacancy, at which the hops that were found join into an endless path. The energy to make the vacancy, its binding to other defects, and zero-point motion are left out.", "The supercell has 45 atoms and repeats every 8.7 Å, with the crystal's lattice held. The vacancy is neutral, since the crystal is a metal.", "The potential's own figures and the size corrections come from structures that the learned potential PET-OMat relaxed and DFT didn't. The potential was trained on PBE.", "Each energy has its own size correction, for the strain between the defect and its periodic copies, which the potential finds in a cell of 225 atoms.", "An element's sites are numbered in the order in which the structure lists them.", "The search follows a limited number of forms and hops, and can miss a lower path.", "Fixed settings of the search for hops, unless a run says otherwise: BFGS relaxes the defect's forms to 0.015 eV/Å or for 150 steps, whichever comes first. Each hop is first relaxed halfway along, in up to 5 of the roomiest ways past the atoms in between. Only hops that may bear on a barrier, and a few more, get a band, by one of those ways. Another way gets one only if its middle lies below that band's top, so a lower way can be missed. A band starts with 5 to 9 images between its ends, and has springs of 1 eV/Å² and the improved tangent. FIRE moves it to 0.3 eV/Å or for 25 steps, and then, with its top image climbing and looser limits for the others, to 0.04 eV/Å or for 80 steps. A band that passes a resting place is split there. A top image that hasn't settled is then moved on its own, by BFGS. A hop is given up if its ends relax to other places, if over 0.12 eV/Å is left on its top image, or if an atom jumps over 2.2 Å between images. In a larger cell BFGS relaxes each form and saddle to 0.01 eV/Å or for 110 steps, with a saddle kept from moving along its unstable mode, or along its band if none is found. It counts as lost there if its fastest atom's distance to one of its 4 nearest neighbours changes by over 0.3 Å. Any band still running 120 minutes into the search is stopped, and so is any relaxation at 180 minutes.", "Fixed settings of the denser bands in PET-OMat: up to 12 hops that still have no saddle, and may decide the easiest path or the barrier that was asked for, get such bands from two starts, and keep the lower. Those have 7 to 35 images between their ends, whatever number the run has set, and springs of 5 eV/Å². FIRE moves them whole for up to 250 steps, and only then do their top images climb, by BFGS. They are given up 220 minutes into the search, and in this potential the search's other two limits on time are 180 minutes longer than usual.", "Fixed settings of DFT's correction of a hop: it takes up to 10 quasi-Newton steps, which start from the potential's force constants and move no atom over 0.2 Å. They end once the next is predicted to change the energy by under 0.02 eV, or 0.06 after the last that is allowed, and that change is added. A saddle whose first forces reach 0.15 eV/Å (rms) is also tested by a step off it, if any step is left."], "caution": "Some of these results are doubtful; see the notes after them.", "structure": {"cell": {"a": 8.727, "c": 3.244}, "sites": [["V", "8i", 0.3421, 0, 0], ["Zn", "2a", 0, 0, 0], ["Zn", "8h", 0.3304, 0.3304, 0]], "relaxed_in": "r²SCAN", "starting_structure": "a calculated one from the Materials Project"}, "values": {"barrier_eV": 0.4, "path_crosses_the_crystal": "along c", "hops_calculated_in_DFT": [{"between": "Zn2 and Zn2", "length_Å": 2.56, "saddle_above_the_lowest_form_eV": 0.4}], "energy_above_the_lowest_form_eV": {"Zn1": 0.0, "Zn2": 0.18}, "neighbours_of_the_moving_atom": {"at_the_limiting_saddle": "4 V at 2.55 Å and 2 Zn at 2.55 Å", "nearest_other_atom_there": "Zn at 3.08 Å", "nearest_V_there_had_they_not_moved": "2.46 Å", "nearest_V_when_it_is_on_its_lattice_site": "6 at 2.66 to 2.89 Å"}, "size_correction_in_the_barrier_eV": -0.01, "by_the_learned_potential_alone": {"barrier_eV": 0.36, "energies_along_the_limiting_hop_without_size_correction_eV": [0.04, 0.13, 0.29, 0.37, 0.3, 0.15, 0.05], "limiting_hop_bows_by_Å": 0.0}}, "ground_state": {"method": "r²SCAN", "program": "dft", "energy_above_hull_meV_per_atom": 39, "magnetic_order": "antiferromagnetic"}, "notes_on_the_results": {"notes": ["As the potential relaxes it, without DFT, the vacancy is lowest at Zn1. It is 0.10 eV higher at Zn2.", "The search found no way from Zn1 onto the endless path that is as low as the path itself, whose forms lie about 0.2 eV or more above that one. That difference is part of the barrier, which therefore suits vacancies that have had time to settle among their forms. One that is already on the path moves more easily. For the other form, DFT's energy is that of a structure which the potential relaxed and DFT didn't, since DFT's forces on it were already small. Only hops between Zn's own sites were tried, though in an alloy a path through another element's may be lower.", "The supercell's net moment is 0.0 μB with the vacancy at rest, and 0.0 at the saddle. Each was started from one pattern of spins, and other states of the spins or orbitals, which weren't searched, could shift the barrier.", "On the potential's vacancy and saddle, r²SCAN found forces of 0.08 eV/Å (rms). Relaxing them in r²SCAN moved atoms by up to 0.05 Å. That took 1 step for the vacancy and 1 step for the saddle.", "Of 5 candidate hops, the potential has a finished band for 2. With no correction for the cell's size, it has the limiting hop's top at 0.37 eV. The lowest hop that this calculation left to the potential is one from Zn1 to Zn2, of 2.65 Å, with its top at 0.51 eV. Those with no finished band include one from Zn2 to Zn2, of 2.96 Å along a, whose roughly relaxed middle lies at 1.59 eV.", "Joining hops into one network in all three directions takes 0.53 eV, by a calculation that rests partly on structures which only the potential relaxed.", "To the potential this lattice is squeezed, with a mean pressure of 3.4 GPa, which can shift its own values. PET-OMat takes no spins as input, and learned mostly from parallel ones.", "In the supercell the potential has 0.37 eV for the saddle that limits its own easiest path, and on the same structures, with no atom moved, a second potential, MACE-MPA-0, has 0.52 eV.", "The remaining notes are on the crystal's structure and ground state.", "DFT often gives a metal weak moments that the real one lacks, so this one's may not be real."]}, "run_times": {"this_property": ["The learned potential PET-OMat, relaxations and nudged elastic bands for a vacancy's hops, then single points of the smaller cell in MACE-MPA-0 (44 atoms, at least 2 paths, minima and saddles relaxed again with 224 atoms): 92 s on 16 vCPUs (AMD EPYC).", "The learned potential PET-OMat, finite-difference Hessian to precondition DFT's steps, 3 runs (44 atoms): 28 to 31 s each on 4 vCPUs (AMD EPYC), summing to 88 s.", "r²SCAN single point, 5 runs (44 atoms, 5×5×5 k-mesh, spin-polarised): 71 s to 3.7 min each on 16 vCPUs (AMD EPYC), summing to 13 min.", "Together these used 4.0 vCPU-hours."]}}